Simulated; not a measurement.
{"material": "ZnS, stress-free", "series": ["Wurtzites, in a cell of 48 formula units, stress-free: the host changes"], "method": "Plane-wave PAW DFT in our DFT code, with static nuclei, in a neutral periodic cell of 48 formula units, Zn48S48. Structures were searched with the learned potential PET-MAD, which also proposed the steps, and relaxed on r²SCAN+rVV10's forces at the k-point (¼, ¼, ¼). Values in r²SCAN, PBEsol and LDA are each relaxed again in that functional, on its own lattice, and HSE06's are single points on the r²SCAN+rVV10 structures. Energies, gaps and charges are taken on four k-points that include Γ, after a search for lower electronic states, which also tries spin in the main method, and in the others if the gap is narrow. A gap is between the last filled and the first empty level there, a defect's included. The smooth cutoff is centred at 570 eV, or 510 eV in HSE06. The cell's size and c/a are free, and it keeps its hexagonal or cubic shape. The RPA (with screening to 400 eV) and G₀W₀ are single points on r²SCAN's orbitals, with the r²SCAN+rVV10 structures folded back to their small cells (8×8×5 k-points for 4 atoms). Coordinations are Hoppe's effective ones, with their weighted bond lengths. The layered structure is the wurtzite's own cell, relaxed with each column's mean buckling held at zero, so it needn't be a minimum. Two cells' levels are lined up by the mean electrostatic potential at their S atoms. There is no vibrational, surface or interface energy.", "known_errors": ["The checks against measurements give mean differences, for r²SCAN+rVV10 unless another method is named. Our marks were set beforehand. A value's is in brackets, and changes between compositions or stresses have to be within 50% of their size, with 80% going the right way.", "The lattice constant a, against AlScN and GaScN films: 0.8% off on 13 values (mark 1%); the changes are 31% off; 9 of 9 go the right way. This met our marks.", "The ratio c/a, against AlScN, AlBN, GaScN and ZnMgO films: 0.9% off on 20 values (mark 1.5%); the changes are 33% off; 12 of 12 go the right way. This met our marks.", "The HSE06 gap, against AlScN, AlBN, AlYN and ZnMgO films: 12% off on 13 values (mark 10%); the changes are 39% off; 7 of 8 go the right way. This missed our marks.", "The dopant's share past which rock salt is lower than wurtzite, against where it first appears in films: 33% off on 4 values (mark 25%). This missed our marks. It's 49% against 35 to 40% in AlScN, 37% against 58% in ZnMgO, and 19% against 30% in AlCrN.", "Other dopants weren't checked, nor the effects of vacancies or strain.", "VASP's r²SCAN+rVV10 differs by 1% on 7 energies (of 339 meV per formula unit on average).", "In undoped crystals, on 33 energies (of 350 meV per formula unit on average), the differences from the RPA are 3% for r²SCAN+rVV10, 5% for r²SCAN, 9% for PBEsol, 6% for LDA and 4% for HSE06.", "A doped cell's stress-free phases are searched twice, the second time harder. So a lower form may remain.", "Another quasi-random arrangement of the dopants changed 36 energies between phases by 5% on average, and 27 meV per formula unit at most."], "energy_over_the_wurtzite_phase_meV_per_formula_unit": {"layered hexagonal (held flat)": {"r²SCAN+rVV10": 349.7, "r²SCAN": 348.9, "PBEsol": 341.2, "LDA": 361.6, "HSE06": 335.1, "RPA@r²SCAN": 323.7, "methods_agree_on_the_sign": "yes"}, "zinc blende": {"r²SCAN+rVV10": -5.8, "r²SCAN": -5.3, "PBEsol": -5.6, "LDA": -6.9, "HSE06": -3.2, "RPA@r²SCAN": -2.8, "methods_agree_on_the_sign": "yes"}}, "lowest_of_these": {"r²SCAN+rVV10": "zinc blende", "r²SCAN": "zinc blende", "PBEsol": "zinc blende", "LDA": "zinc blende", "HSE06": "zinc blende", "RPA@r²SCAN": "zinc blende"}, "phases": {"wurtzite": {"search": "PET-MAD relaxed 1 start, of which 1 kept this phase, and r²SCAN+rVV10 refined 1.", "r²SCAN+rVV10": {"a_A": 3.791, "c_A": 6.226, "c_over_a": 1.642, "mean_u": 0.374, "least_and_most_buckling_of_a_column_A": [0.78, 0.78], "volume_per_cation_site_A3": 38.74, "by_element": {"Zn": {"coordination": 4.0, "bond_A": 2.326, "bader_charge_e": 0.97}, "S": {"coordination": 4.0, "bond_A": 2.326, "bader_charge_e": -0.97}}}, "r²SCAN": {"a_A": 3.807, "c_A": 6.248}, "PBEsol": {"a_A": 3.782, "c_A": 6.209}, "LDA": {"a_A": 3.738, "c_A": 6.144}, "gap_eV": {"r²SCAN+rVV10": 2.78, "r²SCAN": 2.78, "PBEsol": 2.16, "LDA": 2.19, "HSE06": 3.5, "G₀W₀@r²SCAN": 3.9}}, "layered hexagonal (held flat)": {"r²SCAN+rVV10": {"a_A": 3.945, "c_A": 5.774, "c_over_a": 1.464, "mean_u": 0.5, "least_and_most_buckling_of_a_column_A": [0.0, 0.0], "volume_per_cation_site_A3": 38.91, "by_element": {"Zn": {"coordination": 3.3, "bond_A": 2.297, "bader_charge_e": 1.01}, "S": {"coordination": 3.3, "bond_A": 2.297, "bader_charge_e": -1.01}}}, "r²SCAN": {"a_A": 3.945, "c_A": 5.898}, "PBEsol": {"a_A": 3.945, "c_A": 5.685}, "LDA": {"a_A": 3.906, "c_A": 5.601}, "gap_eV": {"r²SCAN+rVV10": 1.83, "r²SCAN": 1.98, "PBEsol": 1.15, "LDA": 1.05, "HSE06": 2.54}, "last_filled_and_first_empty_levels'_shifts_from_the_wurtzite_phase_eV": {"HSE06": [0.08, -0.88]}}, "rock salt": {"search": "PET-MAD relaxed 1 start, of which 1 kept this phase, and r²SCAN+rVV10 refined 1.", "not_found": "In r²SCAN+rVV10 it distorted past our own limit of 0.40 Å rms. It ended 0.56 Å rms from that lattice's sites. That end lies at +535.1 meV per formula unit from the wurtzite phase."}, "zinc blende": {"search": "PET-MAD relaxed 1 start, of which 1 kept this phase, and r²SCAN+rVV10 refined 1.", "r²SCAN+rVV10": {"a_A": 5.369, "volume_per_cation_site_A3": 38.69, "by_element": {"Zn": {"coordination": 4.0, "bond_A": 2.325, "bader_charge_e": 0.97}, "S": {"coordination": 4.0, "bond_A": 2.325, "bader_charge_e": -0.97}}}, "r²SCAN": {"a_A": 5.39}, "PBEsol": {"a_A": 5.356}, "LDA": {"a_A": 5.297}, "gap_eV": {"r²SCAN+rVV10": 2.71, "r²SCAN": 2.71, "PBEsol": 2.09, "LDA": 2.12, "HSE06": 3.43}, "last_filled_and_first_empty_levels'_shifts_from_the_wurtzite_phase_eV": {"HSE06": [-0.02, -0.08]}}}, "r²SCAN+rVV10_structure_of_the_wurtzite_phase": {"cell_A": [[11.372, 0.0, 0.0], [0.0, 13.132, 0.0], [0.0, 0.0, 12.451]], "fractional_positions": {"Zn": "0.0000 0.0000 0.0000; 0.1667 0.2500 0.0000; 0.0000 0.1667 0.2500; 0.1666 0.4167 0.2500; 0.0000 0.0000 0.5000; 0.1667 0.2500 0.5000; 0.0000 0.1667 0.7500; 0.1666 0.4167 0.7500; 0.0000 0.5000 0.0000; 0.1667 0.7500 0.0000; 0.0000 0.6667 0.2500; 0.1666 0.9167 0.2500; 0.0000 0.5000 0.5000; 0.1667 0.7500 0.5000; 0.0000 0.6667 0.7500; 0.1666 0.9167 0.7500; 0.3334 0.0000 0.0000; 0.5000 0.2500 0.0000; 0.3333 0.1667 0.2500; 0.5000 0.4167 0.2500; 0.3334 0.0000 0.5000; 0.5000 0.2500 0.5000; 0.3333 0.1667 0.7500; 0.5000 0.4167 0.7500; 0.3334 0.5000 0.0000; 0.5000 0.7500 0.0000; 0.3333 0.6667 0.2500; 0.5000 0.9167 0.2500; 0.3334 0.5000 0.5000; 0.5000 0.7500 0.5000; 0.3333 0.6667 0.7500; 0.5000 0.9167 0.7500; 0.6667 0.0000 0.0000; 0.8334 0.2500 0.0000; 0.6666 0.1667 0.2500; 0.8333 0.4167 0.2500; 0.6667 0.0000 0.5000; 0.8334 0.2500 0.5000; 0.6666 0.1667 0.7500; 0.8333 0.4167 0.7500; 0.6667 0.5000 0.0000; 0.8334 0.7500 0.0000; 0.6666 0.6667 0.2500; 0.8333 0.9167 0.2500; 0.6667 0.5000 0.5000; 0.8334 0.7500 0.5000; 0.6666 0.6667 0.7500; 0.8333 0.9167 0.7500", "S": "0.0000 0.0000 0.1870; 0.1667 0.2500 0.1870; 0.0000 0.1667 0.4370; 0.1666 0.4167 0.4370; 0.0000 0.0000 0.6870; 0.1667 0.2500 0.6870; 0.0000 0.1667 0.9370; 0.1666 0.4167 0.9370; 0.0000 0.5000 0.1870; 0.1667 0.7500 0.1870; 0.0000 0.6666 0.4370; 0.1667 0.9167 0.4370; 0.0000 0.5000 0.6870; 0.1667 0.7500 0.6870; 0.0000 0.6666 0.9370; 0.1667 0.9167 0.9370; 0.3333 0.0000 0.1870; 0.5000 0.2500 0.1870; 0.3333 0.1667 0.4370; 0.5000 0.4166 0.4370; 0.3333 0.0000 0.6870; 0.5000 0.2500 0.6870; 0.3333 0.1667 0.9370; 0.5000 0.4167 0.9370; 0.3333 0.5000 0.1870; 0.5000 0.7500 0.1870; 0.3333 0.6667 0.4370; 0.5000 0.9166 0.4370; 0.3333 0.5000 0.6870; 0.5000 0.7500 0.6870; 0.3333 0.6666 0.9370; 0.5000 0.9167 0.9370; 0.6667 0.0000 0.1870; 0.8333 0.2500 0.1870; 0.6667 0.1667 0.4370; 0.8333 0.4167 0.4370; 0.6667 0.0000 0.6870; 0.8333 0.2500 0.6870; 0.6667 0.1666 0.9370; 0.8333 0.4167 0.9370; 0.6667 0.5000 0.1870; 0.8333 0.7500 0.1870; 0.6666 0.6667 0.4370; 0.8333 0.9167 0.4370; 0.6667 0.5000 0.6870; 0.8333 0.7500 0.6870; 0.6666 0.6666 0.9370; 0.8333 0.9167 0.9370"}}, "run_times": ["one phase's search with PET-MAD, and its r²SCAN+rVV10 relaxations in our DFT code (96 atoms): 64 s on 4 vCPUs (AMD EPYC).", "one phase's search with PET-MAD, and its r²SCAN+rVV10 relaxations in our DFT code, 2 runs (96 atoms): 26 to 163 s each on 16 vCPUs (AMD EPYC).", "one route's r²SCAN+rVV10 relaxations and elastic bands in our DFT code, with starts and steps from PET-MAD (96 atoms): 492 s on 16 vCPUs (AMD EPYC).", "r²SCAN+rVV10 single points in our DFT code, with a search for lower electronic states and Bader charges (96 atoms): 308 s on 16 vCPUs (AMD EPYC).", "the phases, bands and saddle relaxed again in r²SCAN, in our DFT code, with steps from PET-MAD (96 atoms): 559 s on 16 vCPUs (AMD EPYC).", "r²SCAN single points in our DFT code, with a search for lower electronic states (96 atoms): 56 s on 16 vCPUs (AMD EPYC).", "the phases, bands and saddle relaxed again in PBEsol, in our DFT code, with steps from PET-MAD (96 atoms): 225 s on 16 vCPUs (AMD EPYC).", "PBEsol single points in our DFT code, with a search for lower electronic states (96 atoms): 39 s on 16 vCPUs (AMD EPYC).", "the phases, bands and saddle relaxed again in LDA, in our DFT code, with steps from PET-MAD (96 atoms): 317 s on 16 vCPUs (AMD EPYC).", "LDA single points in our DFT code, with a search for lower electronic states (96 atoms): 38 s on 16 vCPUs (AMD EPYC).", "HSE06 single points in our DFT code, with a search for lower electronic states (96 atoms): 45 s on one H200.", "single point with r²SCAN, then the RPA, in our DFT code, 2 runs (4 atoms): 13 to 14 s each on one H100.", "single point with r²SCAN, then the RPA, in our DFT code, 2 runs (2 to 4 atoms): 12 to 14 s each on one H200.", "single point with r²SCAN, then GW, in our DFT code (4 atoms): 14 s on one H100."]}